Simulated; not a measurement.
{"formula": "Rb2CuNiCl6", "space_group": "I4/mmm", "property": "relaxed structure and formation energy", "method": {"name": "r²SCAN+U (U = 3 eV on Cu and 2.4 eV on Ni)", "program": "dft", "known_error": "On oxides, oxysalts and halides of mono- and divalent Cu in our tests, each left out of the fit of its elements' energies, it missed measured formation enthalpies by 0.02 eV per atom on average. Its competing phases and elements may have used any of our builds. Put on one zero, their energies agreed within 0.13 meV per atom in nine of ten, but about one magnetic run in fifty ended in another state."}, "notes": ["A learned potential took the relaxation's first steps, and DFT finished it. No distortion of lower symmetry was looked for, except any that an order of spins or orbitals brings, so the crystal may be unstable against one.", "The hull is built from a list of measured and predicted phases of these elements, in the same method. Most of those were relaxed by a learned potential and then loosely by DFT, which in a few left the potential's cell as it was.", "The energies of the metals with a U, and of O₂, F₂ and Cl₂, each have a shift that is fitted to measured formation enthalpies.", "A label such as Cl1 counts that element's sites, in the structure's order.", "The formation energy is relative to bcc Rb, Cu's fitted energy, Ni's fitted energy and Cl₂'s fitted energy.", "Our list of phases has no other structure of this formula, so none was compared.", "Its gap is called direct or indirect in the zone of the magnetic cell, which is twice as large as the crystal's primitive cell and folds its bands.", "In our tests on five chlorides and bromides, the gap in r²SCAN with a U was up to 1.5 eV too narrow.", "r²SCAN+U can choose the wrong magnetic order, or give one to a crystal that really has none.", "Where Cu is beyond divalent, the gap and the moments can be false: r²SCAN with a U gave both to LaCuO₃, whose films are paramagnetic metals (Wang et al., arXiv:2504.07369, 2025)."], "caution": "Some of these results are doubtful; see the notes after them.", "structure": {"cell": {"a": 6.799, "c": 10.349}, "sites": [["Rb", "4d", 0, 0.5, 0.25], ["Cu", "2a", 0, 0, 0], ["Ni", "2b", 0, 0, 0.5], ["Cl", "4e", 0, 0, 0.2779], ["Cl", "8h", 0.2402, 0.2402, 0]], "relaxed_in": "r²SCAN+U (U = 3 eV on Cu and 2.4 eV on Ni)", "before_relaxation": {"source": "a calculated one from the Alexandria database", "space_group": "I4/mmm", "cell": {"a": 7.025, "c": 9.833}, "sites": [["Rb", "4d", 0, 0.5, 0.25], ["Cu", "2a", 0, 0, 0], ["Ni", "2b", 0, 0, 0.5], ["Cl", "4e", 0, 0, 0.2269], ["Cl", "8h", 0.2715, 0.2715, 0]]}}, "values": {"formation_energy_eV_per_atom": -1.427, "energy_above_hull_meV_per_atom": 35, "band_gap_eV": 1.19, "gap_is_direct": false, "least_direct_gap_eV": 1.29, "density_g_per_cm3": 3.51, "volume_Å3_per_atom": 23.92, "magnetic_order": "antiferromagnetic", "kind_of_order_is_decided_in_this_method": true, "net_moment_μB_per_formula_unit": 0.0, "dimensions_of_bonding": 3, "is_polar": false, "nearest_neighbours_Å": {"Ni–Cl": 2.3, "Cu–Cl": 2.31, "Rb–Cl": 3.41}, "neighbours": {"Rb": "12 Cl (4 at 3.41 and 8 at 3.53 Å) [RbCl₁₂ cuboctahedron]", "Cu": "6 Cl (4 at 2.31 and 2 at 2.88 Å) [CuCl₆ octahedron, uneven bonds]", "Ni": "6 Cl (2 at 2.30 and 4 at 2.50 Å) [NiCl₆ octahedron]", "Cl1": "1 Ni at 2.30 Å, 1 Cu at 2.88 Å (Ni–Cl–Cu 180°) and 4 Rb at 3.41 Å", "Cl2": "1 Cu at 2.31 Å, 1 Ni at 2.50 Å (Cu–Cl–Ni 180°) and 4 Rb at 3.53 Å"}, "lowest_mixture_of_other_formulas": [{"formula": "RbCuCl3", "space_group": "I4/mcm", "share_of_atoms": 0.5, "formation_energy_eV_per_atom": -1.364, "structure_is_from": "the Materials Project"}, {"formula": "RbNiCl3", "space_group": "P6_3/mmc", "share_of_atoms": 0.5, "formation_energy_eV_per_atom": -1.56, "structure_is_from": "the Materials Project"}], "energy_above_that_mixture_meV_per_atom": 35}, "notes_on_the_results": {"notes": ["The crystal's relaxation moved far from the starting structure.", "Through its 6 Cl, Cu shares corners with 6 Ni. Through its 6 Cl, Ni shares corners with 6 Cu. That count leaves out Rb.", "Against the structure on which the magnetic orders were first compared, the lowest one's relaxation strains the crystal by up to 4.5% and shifts atoms by up to 0.19 Å.", "Occupations of the d shells' natural orbitals, out of 1 for each spin, with U = 3 eV on Cu and 2.4 eV on Ni: Cu, majority 1.00 × 3, 0.99 × 2 and minority 1.00 × 3, 0.99, 0.51; Ni, majority 1.00 × 3, 0.99, 0.98 and minority 1.00 × 3, 0.22, 0.13.", "The electrons with a U may settle in several states, and this is the lowest that a search found in this cell. The orbitals with a U have less symmetry than the starting structure, and the atoms were free to follow."]}, "run_times": {"relaxation_and_ground_state": ["The learned potential PET-OMat, first guess at the structure, which DFT may not use (10 atoms): 7 s on 4 vCPUs (AMD EPYC).", "r²SCAN+U single point (10 atoms, 75 k-points, spin-polarised): 37 s on 4 vCPUs (Intel Xeon).", "r²SCAN+U search for the lowest filling of the orbitals, 3 runs (spin-polarised, light settings): from 24 s (20 atoms, 8 k-points) to 39 s (10 atoms, 16 k-points) on 4 vCPUs (Intel Xeon), summing to 1.7 min.", "r²SCAN+U single point, 28 runs: from 9 s (10 atoms, 75 k-points, light settings) to 56 s (20 atoms, 54 k-points, spin-polarised, light settings) on 4 vCPUs (Intel Xeon), summing to 11 min.", "r²SCAN+U single point, 13 runs (spin-polarised): from 8 s (20 atoms, 16 k-points, light settings) to 44 s (20 atoms, 64 k-points, light settings) on 16 vCPUs, summing to 5.1 min.", "r²SCAN+U relaxation, 7 runs (spin-polarised): from 18 s (20 atoms, 36 k-points, 4 steps) to 93 s (20 atoms, 48 k-points, 8 steps) on 16 vCPUs (Intel Xeon), summing to 4.7 min.", "r²SCAN+U single point with band energies, 2 runs (20 atoms, 192 k-points, spin-polarised): 38 s (bands at 34 k-points) and 55 s (bands at 23 k-points) on 16 vCPUs (Intel Xeon).", "Together these used 3.9 vCPU-hours."]}}